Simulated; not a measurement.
{"formula": "Ba3Rh4In2", "space_group": "C2/m", "property": "optical response and colour of a metal", "method": {"name": "r²SCAN", "program": "dft", "known_error": "In our tests on 21 metals, its reflectance near 633 nm missed the measured one by 4 percentage points in the median, but by 19 to 28 in copper, TiN and AuAl₂, and in an earlier test by 38 in VN."}, "notes": ["The spectrum is that of independent particles, without local fields or spin–orbit coupling. The free electrons' damping isn't calculated, but taken as 0.1 eV. The transitions between bands are smeared by 0.1 eV, and their lifetimes, which would smooth peaks and dips, are left out.", "A reflectance is a flat surface's at normal incidence, and the colour is that of its mirror reflection in daylight. They and ε are means over polarisations. The film is free-standing and has that mean ε, and the sunlight is AM1.5G. The sphere is far smaller than the wavelength, and a value for a range is a mean over photon energy.", "The lowest plasmon is taken as the first energy at which ε₁ rises through zero with an ε₂ under 2, or under 5 if that zero is sharp. The strongest peak of energy loss can lie far higher. Over 8 eV ε₁ often grazes zero, so the plasmon can be many eV wide, and another zero could have counted. Its energy hasn't been tested against measurement."], "structure": {"cell": {"a": 11.631, "b": 4.478, "c": 9.155, "beta": 100.14}, "sites": [["Ba", "2a", 0, 0, 0], ["Ba", "4i", 0.3704, 0, 0.6243], ["Rh", "4i", 0.0761, 0, 0.628], ["Rh", "4i", 0.2485, 0, 0.9217], ["In", "4i", 0.3312, 0, 0.2225]], "relaxed_in": "r²SCAN", "starting_structure": "a calculated one from the Alexandria database"}, "values": {"unscreened_plasma_energy_of_free_electrons_eV": 2.54, "least_unscreened_plasma_energy_over_polarisations_eV": 1.71, "polarisation_of_plasmon_and_onset": "in the direction in which the crystal conducts best", "lowest_plasmon_eV": 9.78, "interband_onset_eV": null, "reflectance_percent": {"450 nm": 53, "550 nm": 50, "633 nm": 50, "650 nm": 51}, "permittivity_at_633_nm": {"ε1": 0.16, "ε2": 15}, "interband_ε2": {"0.5 eV": 45, "0.75 eV": 34, "1 eV": 27, "1.25 eV": 21, "1.5 eV": 21, "2 eV": 15, "3 eV": 11, "5 eV": 3.3}, "colour_CIELAB": {"L*": 76, "a*": 1, "b*": -3, "C*": 3}, "sunlight_absorbed_by_an_opaque_piece_percent": 46, "daylight_through_a_10_nm_film_percent": 30, "width_of_hyperbolic_range_eV": 0.0, "absorption_of_a_small_sphere_in_water_um2_per_um3": {"400 to 700 nm": 17, "700 to 1350 nm": 5.5}, "mean_interband_ε2_from_800_to_2500_nm": 29}, "ground_state": {"method": "r²SCAN", "program": "dft", "energy_above_hull_meV_per_atom": 11, "magnetic_order": "none"}, "notes_on_the_results": {"notes": ["The free electrons' plasma energy is 2.54 eV (3.2 along b, 2.5 at 36° from c and 1.7 at 26° from a). The plasmon is given for light polarised in the direction in which the crystal conducts best. That polarisation's ε₁ first rises through zero at 1.24 eV, but with an ε₂ of 24 that is too damped to count as a plasmon. The lowest zero that is sharp, or has little loss, is the plasmon at 9.78 eV.", "Up to 8 eV, the mean ε₂ of the transitions between bands has a local peak of 3.9 at 6.9 eV. For light polarised in the direction in which the crystal conducts best, the ε₂ of the transitions between bands is already over 1 at 0.3 eV, the lowest energy that is looked at, so no onset is given. A clear window, in which it stays under 1 just above the plasmon, is looked for only where the plasmon lies under 5 eV.", "At 633 nm, by axis, ε is −4.6 + 15i at 32° from c, −2.6 + 19i along b and 7.7 + 12i at 22° from a. Depending on the polarisation, the reflectance runs from 39 to 56%, a contrast of 17 points.", "Between 0.5 and 5 eV, a small sphere of it in water absorbs with its most prominent peak at 4.77 eV, where its cross-section for each volume is 111 μm² per μm³ and ε is −2.5 + 3.3i for the polarisation that absorbs most. The sphere's plasmon needs ε₁ near −3.5 and a small ε₂.", "From 0.32 eV to 3.45 eV, ε₁ is negative for one polarisation and positive for another, and that is the widest of several such stretches. But to count as hyperbolic it has to be larger in size than ε₂ in both, and no such range is 0.05 eV wide. Within that stretch it comes nearest at 2.59 eV, where ε is −5.1 + 12i at 32° from c and 6.8 + 16i at 22° from a."]}, "run_times": {"this_property": ["r²SCAN single point with independent-particle optics (9 atoms, 288 k-points, 144-point k-mesh for the optics, 163 bands, k·p interpolation between the k-points): 57 s on 16 vCPUs (AMD EPYC)."]}}